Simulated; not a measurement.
{"formula": "LiScGe2O6", "space_group": "P2_1/c", "property": "infrared spectrum", "method": {"name": "r²SCAN, from the harmonic vibrations at Γ and the Born charges", "program": "dft", "known_error": "In our tests of r²SCAN on 200 measured infrared and Raman lines of 41 crystals, half of the frequencies were within 1.6% and nine in ten within 7%, soft ones worst, but no intensity was compared with a measurement."}, "notes": ["By symmetry, the optical modes are 30Ag + 30Bg, seen in Raman spectra alone; and 29Au + 28Bu, seen in infrared spectra alone.", "Only a few kinds of bond are examined in naming a mode's motion, so it may also stretch others.", "The lines are at their harmonic, transverse frequencies. Stability away from Γ wasn't calculated. Intensities are areas, averaged over directions and for a mole of the formula as it's written. A relative one has the largest as 100, and is null where symmetry forbids the line. Brackets give the direction of the field that is absorbed. Only the main shares of the kinetic energy are given.", "The remaining notes are on the crystal's structure and ground state.", "The gap in r²SCAN is typically 20 to 30% too narrow, by our tests."], "structure": {"cell": {"a": 9.695, "b": 9.108, "c": 5.457, "beta": 102.73}, "sites": [["Li", "4e", 0.2467, 0.0037, 0.4675], ["Sc", "4e", 0.2486, 0.647, 0.4673], ["Ge", "4e", 0.0544, 0.1635, 0.8099], ["Ge", "4e", 0.4498, 0.1613, 0.249], ["O", "4e", 0.1089, 0.1898, 0.1397], ["O", "4e", 0.1336, 0.0052, 0.7383], ["O", "4e", 0.1319, 0.6675, 0.7531], ["O", "4e", 0.365, 0.6699, 0.1847], ["O", "4e", 0.3798, 0.2125, 0.509], ["O", "4e", 0.381, 0.5121, 0.6906]], "relaxed_in": "r²SCAN", "starting_structure": "a calculated one from the Materials Project"}, "values": {"infrared_active_lines": 57, "strongest_line_cm-1": 708, "its_intensity_km_per_mol": 1223, "total_intensity_km_per_mol": 7399, "highest_polar_longitudinal_frequency_cm-1": 945, "lines": [{"frequency_cm-1": 70, "symmetry": "Ag", "relative_intensity": null, "raman_active": true, "kinetic_energy": "Ge 65%, O 29%"}, {"frequency_cm-1": 76, "symmetry": "Au (∥ b)", "relative_intensity": 0, "raman_active": false, "kinetic_energy": "Ge 51%, O 45%"}, {"frequency_cm-1": 89, "symmetry": "Bg", "relative_intensity": null, "raman_active": true, "kinetic_energy": "Ge 55%, O 35%"}, {"frequency_cm-1": 92, "symmetry": "Ag", "relative_intensity": null, "raman_active": true, "kinetic_energy": "Ge 66%, O 33%"}, {"frequency_cm-1": 95, "symmetry": "Bg", "relative_intensity": null, "raman_active": true, "kinetic_energy": "Ge 64%, O 27%"}, {"frequency_cm-1": 99, "symmetry": "Bu (⊥ b)", "relative_intensity": 0, "raman_active": false, "kinetic_energy": "Ge 71%, O 27%"}, {"frequency_cm-1": 113, "symmetry": "Ag", "relative_intensity": null, "raman_active": true, "kinetic_energy": "O 56%, Sc 31%"}, {"frequency_cm-1": 122, "symmetry": "Ag", "relative_intensity": null, "raman_active": true, "kinetic_energy": "Ge 55%, O 37%"}, {"frequency_cm-1": 136, "symmetry": "Bu (⊥ b)", "relative_intensity": 2, "raman_active": false, "kinetic_energy": "O 66%, Ge 23%"}, {"frequency_cm-1": 145, "symmetry": "Ag", "relative_intensity": null, "raman_active": true, "kinetic_energy": "Ge 48%, O 46%"}, {"frequency_cm-1": 150, "symmetry": "Bg", "relative_intensity": null, "raman_active": true, "kinetic_energy": "O 40%, Sc 30%, Ge 28%"}, {"frequency_cm-1": 151, "symmetry": "Au (∥ b)", "relative_intensity": 4, "raman_active": false, "kinetic_energy": "O 44%, Ge 35%, Sc 19%"}, {"frequency_cm-1": 155, "symmetry": "Ag", "relative_intensity": null, "raman_active": true, "kinetic_energy": "O 45%, Ge 35%, Sc 18%"}, {"frequency_cm-1": 161, "symmetry": "Au (∥ b)", "relative_intensity": 2, "raman_active": false, "kinetic_energy": "Ge 39%, Sc 28%, O 26%"}, {"frequency_cm-1": 162, "symmetry": "Bu (⊥ b)", "relative_intensity": 4, "raman_active": false, "kinetic_energy": "O 47%, Ge 24%, Sc 22%"}, {"frequency_cm-1": 166, "symmetry": "Bu (⊥ b)", "relative_intensity": 0, "raman_active": false, "kinetic_energy": "Ge 49%, O 33%"}, {"frequency_cm-1": 169, "symmetry": "Ag", "relative_intensity": null, "raman_active": true, "kinetic_energy": "O 53%, Ge 20%, Sc 17%"}, {"frequency_cm-1": 177, "symmetry": "Bg", "relative_intensity": null, "raman_active": true, "kinetic_energy": "Li 34%, O 28%, Ge 20%"}, {"frequency_cm-1": 191, "symmetry": "Au (∥ b)", "relative_intensity": 0, "raman_active": false, "kinetic_energy": "O 30%, Li 26%, Sc 25%"}, {"frequency_cm-1": 193, "symmetry": "Bg", "relative_intensity": null, "raman_active": true, "kinetic_energy": "Ge 32%, Li 31%, O 29%"}, {"frequency_cm-1": 195, "symmetry": "Bu (⊥ b)", "relative_intensity": 6, "raman_active": false, "kinetic_energy": "O 35%, Ge 35%, Sc 22%"}, {"frequency_cm-1": 202, "symmetry": "Bu (⊥ b)", "relative_intensity": 1, "raman_active": false, "kinetic_energy": "O 59%, Ge 21%"}, {"frequency_cm-1": 204, "symmetry": "Au (∥ b)", "relative_intensity": 0, "raman_active": false, "kinetic_energy": "O 57%, Ge 26%"}, {"frequency_cm-1": 206, "symmetry": "Bg", "relative_intensity": null, "raman_active": true, "kinetic_energy": "Ge 36%, O 35%, Sc 21%"}, {"frequency_cm-1": 211, "symmetry": "Ag", "relative_intensity": null, "raman_active": true, "kinetic_energy": "O 50%, Ge 26%, Sc 20%"}, {"frequency_cm-1": 214, "symmetry": "Bg", "relative_intensity": null, "raman_active": true, "kinetic_energy": "O 45%, Ge 31%, Sc 15%"}, {"frequency_cm-1": 214, "symmetry": "Ag", "relative_intensity": null, "raman_active": true, "kinetic_energy": "O 34%, Li 26%, Ge 25%"}, {"frequency_cm-1": 216, "symmetry": "Au (∥ b)", "relative_intensity": 1, "raman_active": false, "kinetic_energy": "O 36%, Li 31%, Sc 25%"}, {"frequency_cm-1": 224, "symmetry": "Au (∥ b)", "relative_intensity": 3, "raman_active": false, "kinetic_energy": "O 45%, Ge 41%"}, {"frequency_cm-1": 224, "symmetry": "Ag", "relative_intensity": null, "raman_active": true, "kinetic_energy": "O 58%, Li 24%"}, {"frequency_cm-1": 227, "symmetry": "Bu (⊥ b)", "relative_intensity": 13, "raman_active": false, "kinetic_energy": "O 45%, Li 27%, Ge 20%"}, {"frequency_cm-1": 232, "symmetry": "Bu (⊥ b)", "relative_intensity": 0, "raman_active": false, "kinetic_energy": "O 43%, Ge 25%, Li 20%"}, {"frequency_cm-1": 233, "symmetry": "Bg", "relative_intensity": null, "raman_active": true, "kinetic_energy": "O 64%, Ge 27%"}, {"frequency_cm-1": 237, "symmetry": "Au (∥ b)", "relative_intensity": 0, "raman_active": false, "kinetic_energy": "O 72%, Ge 15%"}, {"frequency_cm-1": 238, "symmetry": "Bg", "relative_intensity": null, "raman_active": true, "kinetic_energy": "O 53%, Li 22%, Ge 16%"}, {"frequency_cm-1": 243, "symmetry": "Au (∥ b)", "relative_intensity": 13, "raman_active": false, "kinetic_energy": "O 46%, Li 25%, Ge 20%"}, {"frequency_cm-1": 244, "symmetry": "Bu (⊥ b)", "relative_intensity": 4, "raman_active": false, "kinetic_energy": "O 56%, Li 24%"}, {"frequency_cm-1": 249, "symmetry": "Bg", "relative_intensity": null, "raman_active": true, "kinetic_energy": "O 70%"}, {"frequency_cm-1": 250, "symmetry": "Ag", "relative_intensity": null, "raman_active": true, "kinetic_energy": "Ge 33%, Li 32%, O 22%"}, {"frequency_cm-1": 267, "symmetry": "Ag", "relative_intensity": null, "raman_active": true, "kinetic_energy": "Li 54%, O 38%"}, {"frequency_cm-1": 270, "symmetry": "Bu (⊥ b)", "relative_intensity": 16, "raman_active": false, "kinetic_energy": "O 40%, Li 32%, Sc 17%"}, {"frequency_cm-1": 275, "symmetry": "Au (∥ b)", "relative_intensity": 0, "raman_active": false, "kinetic_energy": "Ge 52%, O 41%"}, {"frequency_cm-1": 276, "symmetry": "Bg", "relative_intensity": null, "raman_active": true, "kinetic_energy": "O 45%, Sc 20%, Li 18%"}, {"frequency_cm-1": 277, "symmetry": "Au (∥ b)", "relative_intensity": 3, "raman_active": false, "kinetic_energy": "O 44%, Li 32%, Sc 16%"}, {"frequency_cm-1": 277, "symmetry": "Bg", "relative_intensity": null, "raman_active": true, "kinetic_energy": "O 52%, Ge 24%, Sc 15%"}, {"frequency_cm-1": 282, "symmetry": "Ag", "relative_intensity": null, "raman_active": true, "kinetic_energy": "O 47%, Li 25%, Sc 19%"}, {"frequency_cm-1": 285, "symmetry": "Bg", "relative_intensity": null, "raman_active": true, "kinetic_energy": "O 60%, Sc 20%, Li 19%"}, {"frequency_cm-1": 295, "symmetry": "Bu (⊥ b)", "relative_intensity": 5, "raman_active": false, "kinetic_energy": "O 54%, Li 22%"}, {"frequency_cm-1": 300, "symmetry": "Au (∥ b)", "relative_intensity": 6, "raman_active": false, "kinetic_energy": "O 55%, Li 25%, Sc 15%"}, {"frequency_cm-1": 302, "symmetry": "Bu (⊥ b)", "relative_intensity": 15, "raman_active": false, "kinetic_energy": "O 66%, Ge 17%, Sc 16%"}, {"frequency_cm-1": 314, "symmetry": "Ag", "relative_intensity": null, "raman_active": true, "kinetic_energy": "O 70%, Sc 16%"}, {"frequency_cm-1": 314, "symmetry": "Bg", "relative_intensity": null, "raman_active": true, "kinetic_energy": "Li 44%, O 28%, Ge 17%"}, {"frequency_cm-1": 315, "symmetry": "Bg", "relative_intensity": null, "raman_active": true, "kinetic_energy": "O 53%, Ge 32%"}, {"frequency_cm-1": 321, "symmetry": "Bu (⊥ b)", "relative_intensity": 2, "raman_active": false, "kinetic_energy": "O 68%, Li 18%"}, {"frequency_cm-1": 322, "symmetry": "Bg", "relative_intensity": null, "raman_active": true, "kinetic_energy": "O 78%"}, {"frequency_cm-1": 327, "symmetry": "Ag", "relative_intensity": null, "raman_active": true, "kinetic_energy": "O 85%"}, {"frequency_cm-1": 328, "symmetry": "Au (∥ b)", "relative_intensity": 14, "raman_active": false, "kinetic_energy": "O 69%, Ge 24%"}, {"frequency_cm-1": 335, "symmetry": "Ag", "relative_intensity": null, "raman_active": true, "kinetic_energy": "O 46%, Sc 31%"}, {"frequency_cm-1": 336, "symmetry": "Au (∥ b)", "relative_intensity": 1, "raman_active": false, "kinetic_energy": "O 65%, Ge 18%, Sc 16%"}, {"frequency_cm-1": 348, "symmetry": "Au (∥ b)", "relative_intensity": 0, "raman_active": false, "kinetic_energy": "O 52%, Li 25%, Sc 17%"}, {"frequency_cm-1": 356, "symmetry": "Bu (⊥ b)", "relative_intensity": 28, "raman_active": false, "kinetic_energy": "O 59%, Li 31%"}, {"frequency_cm-1": 362, "symmetry": "Bu (⊥ b)", "relative_intensity": 38, "raman_active": false, "kinetic_energy": "O 44%, Li 26%, Sc 24%"}, {"frequency_cm-1": 363, "symmetry": "Au (∥ b)", "relative_intensity": 0, "raman_active": false, "kinetic_energy": "O 40%, Li 30%, Ge 18%"}, {"frequency_cm-1": 368, "symmetry": "Ag", "relative_intensity": null, "raman_active": true, "kinetic_energy": "O 65%, Li 28%"}, {"frequency_cm-1": 373, "symmetry": "Bu (⊥ b)", "relative_intensity": 10, "raman_active": false, "kinetic_energy": "O 77%"}, {"frequency_cm-1": 378, "symmetry": "Bg", "relative_intensity": null, "raman_active": true, "kinetic_energy": "O 61%, Li 33%"}, {"frequency_cm-1": 378, "symmetry": "Au (∥ b)", "relative_intensity": 39, "raman_active": false, "kinetic_energy": "O 66%, Sc 19%"}, {"frequency_cm-1": 383, "symmetry": "Bu (⊥ b)", "relative_intensity": 30, "raman_active": false, "kinetic_energy": "O 65%, Sc 20%"}, {"frequency_cm-1": 392, "symmetry": "Ag", "relative_intensity": null, "raman_active": true, "kinetic_energy": "O 72%, Li 17%"}, {"frequency_cm-1": 402, "symmetry": "Ag", "relative_intensity": null, "raman_active": true, "kinetic_energy": "O 47%, Li 23%, Sc 21%"}, {"frequency_cm-1": 410, "symmetry": "Au (∥ b)", "relative_intensity": 13, "raman_active": false, "kinetic_energy": "O 47%, Sc 24%, Li 19%"}, {"frequency_cm-1": 411, "symmetry": "Bg", "relative_intensity": null, "raman_active": true, "kinetic_energy": "O 41%, Sc 28%, Li 23%"}, {"frequency_cm-1": 415, "symmetry": "Bu (⊥ b)", "relative_intensity": 1, "raman_active": false, "kinetic_energy": "O 82%"}, {"frequency_cm-1": 416, "symmetry": "Ag", "relative_intensity": null, "raman_active": true, "kinetic_energy": "O 84%"}, {"frequency_cm-1": 426, "symmetry": "Bu (⊥ b)", "relative_intensity": 10, "raman_active": false, "kinetic_energy": "O 52%, Sc 20%"}, {"frequency_cm-1": 435, "symmetry": "Au (∥ b)", "relative_intensity": 0, "raman_active": false, "kinetic_energy": "O 79%"}, {"frequency_cm-1": 441, "symmetry": "Ag", "relative_intensity": null, "raman_active": true, "kinetic_energy": "O 51%, Li 19%, Sc 19%"}, {"frequency_cm-1": 447, "symmetry": "Bg", "relative_intensity": null, "raman_active": true, "kinetic_energy": "O 85%"}, {"frequency_cm-1": 447, "symmetry": "Ag", "relative_intensity": null, "raman_active": true, "kinetic_energy": "O 68%, Sc 16%"}, {"frequency_cm-1": 455, "symmetry": "Au (∥ b)", "relative_intensity": 0, "raman_active": false, "kinetic_energy": "Sc 38%, O 38%"}, {"frequency_cm-1": 456, "symmetry": "Bg", "relative_intensity": null, "raman_active": true, "kinetic_energy": "O 56%, Sc 21%"}, {"frequency_cm-1": 461, "symmetry": "Bu (⊥ b)", "relative_intensity": 17, "raman_active": false, "kinetic_energy": "O 44%, Sc 26%, Ge 19%"}, {"frequency_cm-1": 481, "symmetry": "Bg", "relative_intensity": null, "raman_active": true, "kinetic_energy": "O 58%, Sc 20%, Ge 15%"}, {"frequency_cm-1": 488, "symmetry": "Au (∥ b)", "relative_intensity": 11, "raman_active": false, "kinetic_energy": "O 89%"}, {"frequency_cm-1": 508, "symmetry": "Bg", "relative_intensity": null, "raman_active": true, "kinetic_energy": "O 89%"}, {"frequency_cm-1": 514, "symmetry": "Bu (⊥ b)", "relative_intensity": 15, "raman_active": false, "kinetic_energy": "O 66%, Ge 25%"}, {"frequency_cm-1": 518, "symmetry": "Ag", "relative_intensity": null, "raman_active": true, "kinetic_energy": "O 59%, Ge 28%"}, {"frequency_cm-1": 541, "symmetry": "Au (∥ b)", "relative_intensity": 0, "raman_active": false, "kinetic_energy": "O 65%, Ge 33%", "motion": "stretches Ge–O"}, {"frequency_cm-1": 549, "symmetry": "Ag", "relative_intensity": null, "raman_active": true, "kinetic_energy": "O 73%, Ge 22%"}, {"frequency_cm-1": 553, "symmetry": "Bg", "relative_intensity": null, "raman_active": true, "kinetic_energy": "O 61%, Ge 36%"}, {"frequency_cm-1": 556, "symmetry": "Bu (⊥ b)", "relative_intensity": 2, "raman_active": false, "kinetic_energy": "O 78%, Ge 20%"}, {"frequency_cm-1": 559, "symmetry": "Au (∥ b)", "relative_intensity": 2, "raman_active": false, "kinetic_energy": "O 69%, Ge 29%", "motion": "stretches Ge–O"}, {"frequency_cm-1": 577, "symmetry": "Bg", "relative_intensity": null, "raman_active": true, "kinetic_energy": "O 68%, Ge 28%", "motion": "stretches Ge–O"}, {"frequency_cm-1": 708, "symmetry": "Bu (⊥ b)", "relative_intensity": 100, "raman_active": false, "kinetic_energy": "O 85%", "motion": "stretches Ge–O"}, {"frequency_cm-1": 712, "symmetry": "Au (∥ b)", "relative_intensity": 4, "raman_active": false, "kinetic_energy": "O 89%", "motion": "stretches Ge–O"}, {"frequency_cm-1": 713, "symmetry": "Bg", "relative_intensity": null, "raman_active": true, "kinetic_energy": "O 88%", "motion": "stretches Ge–O"}, {"frequency_cm-1": 732, "symmetry": "Au (∥ b)", "relative_intensity": 1, "raman_active": false, "kinetic_energy": "O 88%", "motion": "stretches Ge–O"}, {"frequency_cm-1": 733, "symmetry": "Bg", "relative_intensity": null, "raman_active": true, "kinetic_energy": "O 88%", "motion": "stretches Ge–O"}, {"frequency_cm-1": 744, "symmetry": "Ag", "relative_intensity": null, "raman_active": true, "kinetic_energy": "O 85%", "motion": "stretches Ge–O"}, {"frequency_cm-1": 761, "symmetry": "Ag", "relative_intensity": null, "raman_active": true, "kinetic_energy": "O 85%", "motion": "stretches Ge–O"}, {"frequency_cm-1": 776, "symmetry": "Bu (⊥ b)", "relative_intensity": 35, "raman_active": false, "kinetic_energy": "O 89%", "motion": "stretches Ge–O"}, {"frequency_cm-1": 777, "symmetry": "Ag", "relative_intensity": null, "raman_active": true, "kinetic_energy": "O 89%", "motion": "stretches Ge–O"}, {"frequency_cm-1": 793, "symmetry": "Au (∥ b)", "relative_intensity": 5, "raman_active": false, "kinetic_energy": "O 86%", "motion": "stretches Ge–O"}, {"frequency_cm-1": 796, "symmetry": "Bg", "relative_intensity": null, "raman_active": true, "kinetic_energy": "O 83%, Ge 16%", "motion": "stretches Ge–O"}, {"frequency_cm-1": 808, "symmetry": "Bu (⊥ b)", "relative_intensity": 32, "raman_active": false, "kinetic_energy": "O 90%", "motion": "stretches Ge–O"}, {"frequency_cm-1": 808, "symmetry": "Ag", "relative_intensity": null, "raman_active": true, "kinetic_energy": "O 90%", "motion": "stretches Ge–O"}, {"frequency_cm-1": 813, "symmetry": "Bu (⊥ b)", "relative_intensity": 2, "raman_active": false, "kinetic_energy": "O 88%", "motion": "stretches Ge–O"}, {"frequency_cm-1": 837, "symmetry": "Au (∥ b)", "relative_intensity": 75, "raman_active": false, "kinetic_energy": "O 88%", "motion": "stretches Ge–O"}, {"frequency_cm-1": 839, "symmetry": "Bg", "relative_intensity": null, "raman_active": true, "kinetic_energy": "O 86%", "motion": "stretches Ge–O"}, {"frequency_cm-1": 844, "symmetry": "Ag", "relative_intensity": null, "raman_active": true, "kinetic_energy": "O 89%", "motion": "stretches Ge–O"}, {"frequency_cm-1": 848, "symmetry": "Bu (⊥ b)", "relative_intensity": 7, "raman_active": false, "kinetic_energy": "O 89%", "motion": "stretches Ge–O"}, {"frequency_cm-1": 854, "symmetry": "Au (∥ b)", "relative_intensity": 6, "raman_active": false, "kinetic_energy": "O 97%", "motion": "stretches Ge–O"}, {"frequency_cm-1": 860, "symmetry": "Bg", "relative_intensity": null, "raman_active": true, "kinetic_energy": "O 97%", "motion": "stretches Ge–O"}, {"frequency_cm-1": 893, "symmetry": "Ag", "relative_intensity": null, "raman_active": true, "kinetic_energy": "O 91%", "motion": "stretches Ge–O"}, {"frequency_cm-1": 911, "symmetry": "Au (∥ b)", "relative_intensity": 0, "raman_active": false, "kinetic_energy": "O 97%", "motion": "stretches Ge–O"}, {"frequency_cm-1": 918, "symmetry": "Bg", "relative_intensity": null, "raman_active": true, "kinetic_energy": "O 96%", "motion": "stretches Ge–O"}, {"frequency_cm-1": 939, "symmetry": "Bu (⊥ b)", "relative_intensity": 3, "raman_active": false, "kinetic_energy": "O 85%", "motion": "stretches Ge–O"}]}, "ground_state": {"method": "r²SCAN", "program": "dft", "energy_above_hull_meV_per_atom": 1, "magnetic_order": "none"}, "notes_on_the_results": {"notes": ["The Born charges, as means over directions and each element's atoms, are 1.14 for Li, 3.86 for Sc, 3.44 for Ge and −1.98 for O. A line's dipole needn't follow from the mean Born charges, since their principal values run from −3.42 to −1.20 for O."]}, "run_times": {"this_property": ["r²SCAN DFPT Γ-point phonons, permittivity and Born charges with their ground state (40 atoms, 24 k-points, further k-points of its own for the field's response): 2.6 min on 16 vCPUs (Intel Xeon)."]}}